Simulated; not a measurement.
{"formula": "LaVI5O16", "space_group": "P2_1/c", "property": "the band gap in LAK, TASK, mTASK or HLE17, semilocal stand-ins for a hybrid", "method": {"name": "a meta-GGA made for gaps, starting from the crystal as relaxed in r²SCAN", "program": "VASP 6.6.1", "settings": {"functional": "TASK"}, "run_in": "TASK", "in_general": "Each meta-GGA is self-consistent on the ground state's structure and magnetic order, without spin–orbit coupling. Against measured gaps, our mean signed errors for s–p semiconductors and for insulators over 4.5 eV were: TASK +0.1 and −0.5 eV, mTASK +0.4 and +0.5, LAK −0.2 and −2.4, HLE17 −0.3 and −1.7, and r²SCAN −0.6 and −2.5. All were low for oxides with empty d shells, and TASK averaged −0.7 in oxides and fluorides. VASP gives the levels, and our own scripts find the band edges. Any check in GPAW calls Libxc through a wrapper of our own for LAK and HLE17, and makes some of its PAW files afresh."}, "structure": {"cell": {"a": 7.521, "b": 18.117, "c": 12.679, "beta": 124.25}, "sites": [["La", "4e", 0.0128, 0.2343, 0.2591], ["V", "4e", 0.4965, 0.5009, 0.7688], ["I", "4e", 0.0238, 0.5052, 0.2424], ["I", "4e", 0.1272, 0.6296, 0.5519], ["I", "4e", 0.3176, 0.3254, 0.1004], ["I", "4e", 0.345, 0.6634, 0.0675], ["I", "4e", 0.4631, 0.1235, 0.065], ["O", "4e", 0.0004, 0.0945, 0.2038], ["O", "4e", 0.0511, 0.1763, 0.4525], ["O", "4e", 0.1004, 0.0511, 0.8786], ["O", "4e", 0.1752, 0.6598, 0.8957], ["O", "4e", 0.2044, 0.6977, 0.4786], ["O", "4e", 0.2142, 0.6819, 0.6938], ["O", "4e", 0.2544, 0.194, 0.978], ["O", "4e", 0.2685, 0.2204, 0.7082], ["O", "4e", 0.2876, 0.0774, 0.6296], ["O", "4e", 0.3082, 0.5227, 0.2967], ["O", "4e", 0.319, 0.5639, 0.0853], ["O", "4e", 0.3134, 0.5158, 0.7976], ["O", "4e", 0.3525, 0.0879, 0.1526], ["O", "4e", 0.347, 0.686, 0.3112], ["O", "4e", 0.3636, 0.5709, 0.6148], ["O", "4e", 0.3943, 0.1673, 0.41]], "relaxed_in": "r²SCAN", "starting_structure": "a measured one from the Crystallography Open Database"}, "values": {"band_gap_in_TASK_in_eV": 1.4, "excess_of_the_least_direct_gap_over_the_band_gap_in_TASK_in_eV": 0}, "notes_on_the_results": {"notes": ["Band gap in TASK, by VASP, on the structure and in the magnetic order that r²SCAN gave: 1.40 eV, direct, at a point near k = (0.43, 0.07, −0.67). Both edges belong to the majority spin. Here k is in the reciprocal axes of the conventional cell.", "Band gap in r²SCAN itself, by our DFT code in the ground state: 1.56 eV, indirect, from the zone-boundary point k = (0.5, 0, −0.5) to the zone-boundary point k = (0.5, 0, 0).", "Moments within atomic spheres in TASK: V 0.79 μB (r²SCAN has 0.70), O 0.00 to 0.15 μB (r²SCAN has 0.01)."]}, "run_times": {"this_calculation": ["VASP, TASK ground state and band-edge search, including its r²SCAN start, unfinished (92 atoms, 6 k-points, spin-polarised): 6.4 h on 60 vCPUs (AMD EPYC).", "VASP, TASK ground state and band-edge search, including its r²SCAN start (92 atoms, 6 k-points, spin-polarised): 13 h on 60 vCPUs (AMD EPYC).", "Together these used 1169 vCPU-hours."]}}